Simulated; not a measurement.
{"formula": "CoInCl6", "space_group": "C2", "property": "one free layer's structure and bands, and the energy to peel it off the crystal", "method": {"name": "r²SCAN+U+rVV10 (U = 2.3 eV on Co), with HSE06 for the gap that is marked so", "program": "dft", "known_error": "Layers with moments or a Hubbard U are all but untested against measurement, and in our tests of r²SCAN+rVV10 on others its exfoliation energies lay within the wide scatter of measurements for three crystals and 35% under the one measurement for a fourth, the gaps of 11 monolayers were on average a fifth narrower than tunnelling spectra give on a substrate (which itself narrows them), and the ionisation energies of three dichalcogenides were within 0.15 eV of the usual values on a substrate, so that with the narrow gaps their affinities came out 0.4 to 0.6 eV too large, while wide-gap BN's ionisation energy was 1.5 eV too small. Those tests were all without HSE06."}, "notes": ["Here k is in the reciprocal vectors of the layer's cell.", "The layer's gap and levels depend on the Hubbard U, and on the program: in our tests on three such layers, two programs' gaps differed by 0.03 to 0.5 eV.", "The layer's values leave out spin–orbit coupling.", "The shortest contact between the crystal's layers is Cl–Cl.", "The layer was relaxed with about 14 Å of vacuum between its images, keeping its symmetry, and wasn't tested for distortions or unstable vibrations. Its cell is converged to about 0.3% by its stress, with any steps made between relaxations in fixed cells.", "The space group and the ground state are the bulk crystal's, as are the sizes of the errors in the later notes, though their warnings about the method hold for the layer too.", "The remaining notes are on the crystal's structure and ground state.", "In a compound of low-spin Fe, Co or Ni without moments, the gap in r²SCAN+U+rVV10 can be too wide as well as too narrow."], "caution": "Some of these results are doubtful; see the notes after them.", "structure": {"free_layer": {"layer_group_in_its_standard_setting": "p312", "cell": {"a": 6.119, "b": 6.119, "gamma": 120.0}, "columns": ["element", "x", "y", "height_Å"], "atoms": [["Co", 0.3333, 0.6667, 0.0], ["In", 0.0, 0.0, 0.0], ["Cl", 0.0374, 0.6717, -1.339], ["Cl", 0.3283, 0.3657, -1.339], ["Cl", 0.6343, 0.9626, -1.339], ["Cl", 0.0374, 0.3657, 1.339], ["Cl", 0.3283, 0.9626, 1.339], ["Cl", 0.6343, 0.6717, 1.339]], "relaxed_in": "r²SCAN+U+rVV10 (U = 2.3 eV on Co)"}, "bulk_crystal": {"cell": {"a": 6.122, "b": 10.575, "c": 6.083, "beta": 109.16}, "sites": [["Co", "2a", 0, 0, 0], ["In", "2a", 0, 0.3331, 0], ["Cl", "4c", 0.221, 0.1506, 0.2352], ["Cl", "4c", 0.2251, 0.9987, 0.7708], ["Cl", "4c", 0.2275, 0.851, 0.2334]], "relaxed_in": "r²SCAN+U+rVV10 (U = 2.3 eV on Co)", "starting_structure": "a calculated one from the Open Quantum Materials Database"}}, "values": {"exfoliation_energy_meV_per_Å2": 12.4, "exfoliation_energy_meV_per_atom": 50, "layer_band_gap_eV": 2.66, "layer_gap_is_direct": null, "layer_least_direct_gap_eV": 2.68, "layer_least_direct_gap_at": "a point near k = (0.39, 0.22)", "layer_band_gap_hse06_eV": 3.78, "layer_ionisation_energy_eV": 8.16, "layer_electron_affinity_eV": 5.5, "layer_magnetic_order": "none", "layer_thickness_between_outermost_nuclei_Å": 2.68, "layer_strain_when_freed_percent": {"least": -0.1, "greatest": 0.2}, "layer_spacing_in_the_crystal_Å": 5.75, "shortest_contact_between_layers_Å": 3.53}, "ground_state": {"method": "r²SCAN+U+rVV10", "program": "dft", "energy_above_hull_meV_per_atom": 58, "magnetic_order": "none"}, "notes_on_the_results": {"notes": ["The layer's gap comes out indirect, with its valence top at K and its conduction bottom at a point 0.7 of the way from Γ to K, but by under 0.1 eV, too little for the method to settle.", "In HSE06, by the DFT code, at the same positions and without spin–orbit coupling, the layer's gap is 3.78 eV, direct or nearly so. If this gap lies between the filled and the empty d levels of Co, HSE06 may overstate it, since in pyrite it sets such levels over 1 eV farther apart than GW does (Zhang and Jiang, 2021, Front. Chem. 9, 747972). The crystal's gap in HSE06 is 3.45 eV."]}, "run_times": {"this_property": ["r²SCAN+U+rVV10 single point, 9 runs (8 atoms): from 14 s (16 k-points, cell with vacuum) to 28 s (80 k-points) on 4 vCPUs (Intel Xeon), summing to 3.1 min.", "r²SCAN+U+rVV10 relaxation in a fixed cell, 4 runs (8 atoms, 16 k-points, cell with vacuum): from 25 s (4 steps) to 27 s (3 steps) on 4 vCPUs (Intel Xeon), summing to 1.8 min.", "r²SCAN+U+rVV10 single point with band energies, 2 runs (8 atoms, 16 k-points, cell with vacuum): 27 s (bands at 18 k-points) and 39 s (bands at 29 k-points) on 4 vCPUs (Intel Xeon).", "HSE06 single point with band energies, 2 runs (8 atoms): 24 s (60 k-points, bands at 6 k-points) and 38 s (32 k-points, bands at 3 k-points, cell with vacuum) on 16 vCPUs (Intel Xeon).", "Together these used 40 vCPU-minutes."]}}